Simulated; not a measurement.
{"formula": "Ba3Zn3Al", "space_group": "C2/m", "property": "electric field gradients and quadrupole couplings", "method": {"name": "r²SCAN", "program": "dft", "known_error": "In our tests on 74 crystals, 83 quadrupole couplings of various elements lay typically 10% from the measured ones, and within 25% four times in five, though small ones can be far off."}, "notes": ["The gradients are for atoms at rest. Vzz is the tensor's principal value of largest size. A coupling is the size of eQVzz/h, for the isotope's tabulated quadrupole moment Q (Stone, IAEA, INDC(NDS)-0833, 2021). A site's number counts its element's sites in the structure's order."], "caution": "Some of these results are doubtful; see the notes after them.", "values": {"sites": {"Ba1": {"Vzz_1e21_V_per_m2": 8.29, "asymmetry": 0.27, "isotope": "137Ba", "quadrupole_coupling_size_MHz": 47.3, "highest_NQR_line_MHz": 23.9}, "Ba2": {"Vzz_1e21_V_per_m2": 5.95, "asymmetry": 0.22, "isotope": "137Ba", "quadrupole_coupling_size_MHz": 33.9, "highest_NQR_line_MHz": 17.1}, "Ba3": {"Vzz_1e21_V_per_m2": 6.39, "asymmetry": 0.31, "isotope": "137Ba", "quadrupole_coupling_size_MHz": 36.5, "highest_NQR_line_MHz": 18.5}, "Zn1": {"Vzz_1e21_V_per_m2": 4.7, "asymmetry": 0.63, "isotope": "67Zn", "quadrupole_coupling_size_MHz": 13.9, "highest_NQR_line_MHz": 3.89}, "Zn2": {"Vzz_1e21_V_per_m2": -5.56, "asymmetry": 0.55, "isotope": "67Zn", "quadrupole_coupling_size_MHz": 16.4, "highest_NQR_line_MHz": 4.67}, "Zn3": {"Vzz_1e21_V_per_m2": -6.45, "asymmetry": 0.79, "isotope": "67Zn", "quadrupole_coupling_size_MHz": 19.0, "highest_NQR_line_MHz": 5.21}, "Al": {"Vzz_1e21_V_per_m2": 0.44, "asymmetry": 0.96, "Vzz_axis": "towards a neighbouring Zn", "isotope": "27Al", "quadrupole_coupling_size_MHz": 1.56, "highest_NQR_line_MHz": 0.415}}}, "structure": {"cell": {"a": 12.361, "b": 4.761, "c": 16.354, "beta": 110.57}, "sites": [["Ba", "4i", 0.0338, 0, 0.3949], ["Ba", "4i", 0.0991, 0, 0.9214], ["Ba", "4i", 0.2714, 0, 0.238], ["Zn", "4i", 0.3275, 0, 0.4582], ["Zn", "4i", 0.4064, 0, 0.9191], ["Zn", "4i", 0.4242, 0, 0.7615], ["Al", "4i", 0.2584, 0, 0.6052]], "relaxed_in": "r²SCAN", "starting_structure": "a guess, made by putting other elements into a known structure and scaling its cell"}, "ground_state": {"method": "r²SCAN", "program": "dft", "energy_above_hull_meV_per_atom": 42, "magnetic_order": "none"}, "notes_on_the_results": {"notes": ["By Löwdin's projections, Al's p orbital along the axis of Vzz holds 0.94 electrons, and the two across it 0.96 each on average. These counts move charge from anions to cations, so they compare only between sites with like neighbours, and to about 0.03 electron. In our tests an imbalance of under 0.2 electron followed the gradient poorly.", "At Ba1, Ba2, Ba3, Zn1, Zn2 and Zn3, a coarser mesh of k-points may change the gradient by up to a quarter, or by 0.04 × 10²¹ V/m² where it is small.", "Where the asymmetry is near 1, Vzz's sign and axis say little.", "The remaining notes are on the crystal's structure and ground state.", "Another structure of this formula, one from Alexandria in space group Cmcm, lies 19 meV per atom below the crystal."]}, "run_times": {"this_property": ["r²SCAN single point with electric field gradients, 2 runs (14 atoms): 23 s (225 k-points) and 32 s (432 k-points) on 16 vCPUs (AMD EPYC).", "r²SCAN single point (14 atoms, 225 k-points): 30 s on 16 vCPUs (AMD EPYC).", "Together these used 23 vCPU-minutes."]}}